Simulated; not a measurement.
{"formula": "Rb2Nd2NpS6", "space_group": "C2/m", "property": "magnetic ground state among collinear orders", "method": {"name": "r²SCAN+rVV10", "program": "Our DFT code, and our DFT code for spin–orbit coupling", "known_error": "On compounds of Ce, Yb and the actinides in our tests, it told rightly whether a magnet has a net moment or is an antiferromagnet in 29 of 41, and gave moments to 30 of 43 that have no magnetic order."}, "notes": ["The moments are spins alone, and a site's is that within a sphere whose radius is about 0.4 of its atom's shortest bond.", "The values with spin–orbit coupling rest on a further run, with no atom moved and the spins started along c. All the others leave it out. A small change in an actinide's spin doesn't show that the coupling matters little.", "Nd is calculated as trivalent, with its 4f electrons held in the core, so their moment and levels are left out. Its PAW file is pslibrary's, regenerated with an added f projector that was set by agreement with VASP.", "A partly filled 5f shell has several states in r²SCAN, and a calculation can end in one that is up to 0.1 eV per atom above the lowest, with another gap and another ranking of the magnetic orders.", "The moments on neptunium are the spins alone, without the orbital moment, which opposes the spin and is usually as large or larger. The real moments on neptunium, and their order, may be quite different, or they may vanish.", "r²SCAN puts the filled 5f levels of neptunium too high and the empty ones too low, so the real gap may be much wider than r²SCAN's.", "With spin–orbit coupling a gap in r²SCAN+rVV10 is usually too narrow, so it needn't be nearer the real one than the gap without."], "caution": "Some of these results are doubtful; see the notes after them.", "values": {"magnetic_order_without_4f_moments": "antiferromagnetic", "kind_of_order_is_decided_in_this_method": false, "net_moment_without_4f_moments_μB_per_formula_unit": 0.0, "site_moments_without_4f_moments_μB": {"Np": [2.94, -2.94]}, "with_spin_orbit": {"sizes_of_spin_moments_without_4f_moments_μB": {"Np": 2.77}}, "without_it_on_the_same_k_points": {"sizes_of_spin_moments_without_4f_moments_μB": {"Np": 2.93}}, "list_of_orders": [{"order": "the ground state's order (spins opposed in all of the Np–Np pairs at 7.12 Å, none at 7.15 Å and all at 8.10 Å)", "energy_meV_per_magnetic_atom": -0.5}, {"order": "spins opposed in all of the Np–Np pairs at 7.12 Å, none at 7.15 Å and none at 8.10 Å", "energy_meV_per_magnetic_atom": -0.4}, {"order": "spins opposed in half of the Np–Np pairs at 7.12 Å, all at 7.15 Å and none at 8.10 Å", "energy_meV_per_magnetic_atom": -0.3}, {"order": "spins opposed in half of the Np–Np pairs at 7.12 Å, all at 7.15 Å and all at 8.10 Å", "energy_meV_per_magnetic_atom": -0.2}, {"order": "parallel spins", "energy_meV_per_magnetic_atom": 0}]}, "structure": {"cell": {"a": 7.15, "b": 12.305, "c": 8.1, "beta": 107.44}, "sites": [["Rb", "4g", 0, 0.1705, 0], ["Nd", "4h", 0, 0.3342, 0.5], ["Np", "2c", 0, 0, 0.5], ["S", "4i", 0.251, 0, 0.3079], ["S", "8j", 0.2243, 0.1607, 0.6921]], "relaxed_in": "r²SCAN+rVV10", "starting_structure": "a calculated one from the Alexandria database"}, "ground_state": {"method": "r²SCAN+rVV10", "program": "Our DFT code, and our DFT code for spin–orbit coupling", "energy_above_hull_meV_per_atom": 22}, "notes_on_the_results": {"notes": ["By their coarse meshes of k-points, the list's energies can be several meV off.", "The magnetic order is undecided, since the lowest states are too close to rank with confidence. One of them has a net moment of 3.0 μB per formula unit, and the values are for another. Spins are opposed in all of the Np–Np pairs at 7.12 Å and in none at 7.15 Å. With its spins parallel, the net moment is 3.00 μB per formula unit, which counts the spin outside the spheres too. The spins lie 7.1 Å or more apart and hardly couple, so they would be paramagnetic at all but the lowest temperatures.", "This is the lowest state found from seven collinear starts. The list's distances and energies, per Np, are from rougher runs with fewer k-points, on the structure relaxed from parallel spins. With the full k-points, and relaxed only where that promised a gain, this state lies 0.4 meV per Np below parallel spins. Relaxing this order promised next to no gain, so its structure is the one to which the parallel start relaxed. The gap depends on the order: in r²SCAN+rVV10 and on the same k-points, another state, with a net moment of 3.0 μB per formula unit, has a gap that is 0.10 eV narrower. The list leaves out further states, from −0.1 up.", "The earlier builds can't add it with PAW files that hold 4f electrons in the core. The runs started from the ground state's moments, but not from its filling of the f orbitals, and may have ended in another. The two runs' gaps are 1.42 eV with the coupling and 1.58 eV without it, and the gap that is given adds that change to the ground state's own. The run with the coupling was started afresh, and also from the state without it. The starts ended within 0.1 meV per atom of each other, and the first is given."]}}